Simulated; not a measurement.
{"formula": "CrOCl", "space_group": "Pmmn", "property": "relaxed structure and ground state", "method": {"name": "r²SCAN+D3", "program": "dft", "in_general": "The crystal is relaxed with density functional theory in a plane-wave PAW code, using r²SCAN+D3, with spin. That is r²SCAN, a meta-GGA functional, with the D3(BJ) correction for dispersion forces. DFT starts from a learned potential's guess (PET-MAD or PET-OMat) where that lies near the starting structure, and from the starting structure too where the guess goes far. A few collinear magnetic orders are tried wherever a moment survives, and the relaxation keeps the starting symmetry unless such an order lowers it. All this is at 0 K, for perfectly ordered crystals, without zero-point energy, spin–orbit coupling or a Hubbard U. D3 adds an attraction between pairs of atoms, whose strength goes by their elements and their numbers of neighbours. It is used with Becke–Johnson damping and without its three-body term. D4 has one, but its pair terms differ too, since they depend on charges and have other fitted numbers. In the binding between layers, chains or molecules, that difference outweighed the triples in about half of 38 crystals that we compared. For some elements the pairs' strength can change abruptly with the number of neighbours, which put steps of up to 75 meV per atom in the energies of their measured crystals as we scaled the cells. Such steps turned up with Cr, Mn, Fe, Co, Ni, Ge, Mo, Tc, Ru, Pd, In, Sn, W, Re, Tl and Pb, though seldom with some of them."}, "notes": ["The dispersion term of r²SCAN+D3 can change abruptly with an atom's number of neighbours. As we scaled measured crystals' cells, this put steps of up to 53 meV per atom in the energies of some with Cr. We didn't check this crystal or its elements' references for such a step. One could make its cell and energy wrong."], "caution": "Some of these results are doubtful; see the notes after them.", "structure": {"origin_choice": 2, "cell": {"a": 3.184, "b": 3.852, "c": 7.742}, "sites": [["Cr", "2a", 0.25, 0.25, 0.1085], ["O", "2b", 0.25, 0.75, 0.0535], ["Cl", "2b", 0.25, 0.75, 0.6734]], "relaxed_in": "r²SCAN+D3", "starting_structure": "a calculated one from the Materials Project", "before_relaxation": {"space_group": "Pmmn", "origin_choice": 2, "cell": {"a": 3.19, "b": 3.867, "c": 7.952}, "sites": [["Cr", "2a", 0.25, 0.25, 0.106], ["O", "2b", 0.25, 0.75, 0.0522], ["Cl", "2b", 0.25, 0.75, 0.6814]]}}, "values": {"volume_Å3_per_atom": 15.82, "density_g_per_cm3": 3.62, "formation_energy_eV_per_atom": -2.035, "band_gap_eV": 1.56, "least_direct_gap_eV": 1.72, "magnetic_order": "ferromagnetic", "net_spin_moment_μB_per_formula_unit": 3.0, "largest_atomic_spin_moment_μB": 2.44}, "notes_on_the_results": {"notes": ["Relaxed CrOCl: space group Pmmn, 6 atoms in the primitive cell, 15.82 Å³ per atom, 3.62 g/cm³", "Neighbours: Cr has 4 O (2 at 1.97 and 2 at 2.03 Å) and 2 Cl at 2.32 Å [CrO₄Cl₂ octahedron, angles 82 to 104°]. O has 4 Cr (2 at 1.97 and 2 at 2.03 Å). Cl has 2 Cr at 2.32 Å (87° apart). The shortest Cr–Cr distance is 3.01 Å.", "The strongest bonds, judged by their lengths, form layers, and the shortest contact between those is Cl–Cl at 3.67 Å.", "Formation energy: −2.035 eV per atom, from antiferromagnetic bcc Cr (space group Im-3m), O₂ molecules and Cl₂ molecules.", "Magnetism: undecided, since the lowest states are too close to rank with confidence. One has opposed spins and no net moment, and the results here are for another, which is ferromagnetic, with a net moment of 3.00 μB per formula unit (μ₀M = 0.737 T). The pairs that O bridges at over 140° are Cr–O–Cr at 3.85 Å (155°). The moments within atomic spheres, whose radii are about 0.4 of each atom's shortest bond and so grow with it, are Cr 2.44 μB.", "This is the lowest state found from ten collinear starts. On the structure relaxed from parallel spins, rougher runs with fewer k-points give the states these energies in meV per Cr, by the share of Cr–Cr pairs that are opposed: parallel, 0; none at 3.01 Å, none at 3.85 Å and all at 6.56 Å, +0.1; 1/4 at 3.01 Å, none at 3.85 Å and 3/4 at 6.56 Å, +1.8; 1/4 at 3.01 Å, none at 3.85 Å and 1/4 at 6.56 Å, +1.8; half at 3.01 Å, all at 3.85 Å and half at 6.56 Å, +24. With the full k-points, and relaxed only where that promised a gain, the best other state lies 0.1 meV per Cr higher. The gap depends on the order: in r²SCAN+D3 and on the same k-points, the other state, with opposed spins and no net moment, has a gap that is 0.08 eV wider. In the rougher runs, an opposed order at +1.8 meV per Cr has a gap in r²SCAN+D3 that is 0.30 eV wider than parallel spins'. The list leaves out further states, from +5.6 up.", "Band gap (r²SCAN+D3): 1.56 eV, indirect, from the zone-boundary point k = (0, 0, 0.5) to a point near k = (0.31, 0, 0.5). Both edges belong to the majority spin. The least direct gap within one spin is 1.72 eV, at the zone-boundary point k = (0, 0, 0.5). Here k is in the reciprocal axes of the conventional cell."]}, "run_times": {"this_calculation": ["r²SCAN+D3 single point, 12 runs: from 3 s (6 atoms, 60 k-points, light settings) to 8 s (24 atoms, 16 k-points, spin-polarised, light settings) on 4 vCPUs (AMD EPYC), summing to 60 s.", "r²SCAN+D3 relaxation, 2 runs (6 atoms, spin-polarised): 6 s (100 k-points, 2 steps) and 12 s (80 k-points, 8 steps) on 4 vCPUs (AMD EPYC).", "r²SCAN+D3 relaxation, 5 runs (spin-polarised): from 5 s (12 atoms, 224 k-points, 2 steps) to 23 s (24 atoms, 112 k-points, 2 steps) on 16 vCPUs, summing to 56 s.", "r²SCAN+D3 single point with band energies (6 atoms, 448 k-points, bands at 132 k-points, spin-polarised): 10 s on 16 vCPUs (Intel Xeon).", "r²SCAN+D3 single point with band energies (6 atoms, 448 k-points, bands at 11 k-points, spin-polarised): 9 s on 4 vCPUs (AMD EPYC).", "s-dftd3, D3 dispersion energies at several volumes (6 atoms): 1 s on 4 vCPUs (AMD EPYC).", "Together these used 23 vCPU-minutes."]}}